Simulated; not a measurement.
{"formula": "Ta7Cu10Ga34", "space_group": "Cmmm", "property": "electric field gradients and quadrupole couplings", "method": {"name": "r²SCAN", "program": "dft", "known_error": "In our tests on 74 crystals, 83 quadrupole couplings of various elements lay typically 10% from the measured ones, and within 25% four times in five, though small ones can be far off."}, "notes": ["The gradients are for atoms at rest. Vzz is the tensor's principal value of largest size. A coupling is the size of eQVzz/h, for the isotope's tabulated quadrupole moment Q (Stone, IAEA, INDC(NDS)-0833, 2021). A site's number counts its element's sites in the structure's order.", "Spin–orbit coupling is left out, which can move the gradients at and beside Ta. In our tests it moved some heavy elements' by next to nothing, and Bi's in Bi₂Se₃ by over half."], "caution": "Some of these results are doubtful; see the notes after them.", "structure": {"cell": {"a": 12.159, "b": 23.464, "c": 5.704}, "sites": [["Ta", "2a", 0, 0, 0], ["Ta", "4i", 0, 0.228, 0], ["Ta", "8q", 0.2002, 0.3914, 0.5], ["Cu", "2b", 0.5, 0, 0], ["Cu", "2d", 0, 0, 0.5], ["Cu", "4e", 0.25, 0.25, 0], ["Cu", "4j", 0, 0.2301, 0.5], ["Cu", "8p", 0.163, 0.4163, 0], ["Ga", "4i", 0, 0.1161, 0], ["Ga", "8n", 0, 0.4091, 0.2715], ["Ga", "8o", 0.3447, 0, 0.2809], ["Ga", "16r", 0.1164, 0.3063, 0.2502], ["Ga", "16r", 0.1484, 0.0581, 0.2517], ["Ga", "16r", 0.1579, 0.1769, 0.2672]], "relaxed_in": "r²SCAN", "starting_structure": "a calculated one from the Materials Cloud three-dimensional crystals database, as copied in the data set Massive Atomic Diversity"}, "values": {"sites": {"Ta1": {"Vzz_1e21_V_per_m2": -10.1, "asymmetry": 0.75, "isotope": "181Ta", "quadrupole_coupling_size_MHz": 776, "highest_NQR_line_MHz": 156}, "Ta2": {"Vzz_1e21_V_per_m2": 13.3, "asymmetry": 0.32, "isotope": "181Ta", "quadrupole_coupling_size_MHz": 1017, "highest_NQR_line_MHz": 216}, "Ta3": {"Vzz_1e21_V_per_m2": -9.87, "asymmetry": 0.1, "isotope": "181Ta", "quadrupole_coupling_size_MHz": 757, "highest_NQR_line_MHz": 162}, "Cu1": {"Vzz_1e21_V_per_m2": 0.85, "asymmetry": 0.5, "Vzz_axis": "along b", "isotope": "63Cu", "quadrupole_coupling_size_MHz": 4.54, "highest_NQR_line_MHz": 2.37}, "Cu2": {"Vzz_1e21_V_per_m2": -5.91, "asymmetry": 0.36, "Vzz_axis": "along c (towards a neighbouring Ta)", "isotope": "63Cu", "quadrupole_coupling_size_MHz": 31.4, "highest_NQR_line_MHz": 16.0}, "Cu3": {"Vzz_1e21_V_per_m2": -1.64, "asymmetry": 0.17, "Vzz_axis": "at 67° to its shortest bond (to Ga)", "isotope": "63Cu", "quadrupole_coupling_size_MHz": 8.72, "highest_NQR_line_MHz": 4.38}, "Cu4": {"Vzz_1e21_V_per_m2": -5.23, "asymmetry": 0.24, "Vzz_axis": "along c (towards a neighbouring Ta)", "isotope": "63Cu", "quadrupole_coupling_size_MHz": 27.8, "highest_NQR_line_MHz": 14.1}, "Cu5": {"Vzz_1e21_V_per_m2": -2.38, "asymmetry": 0.59, "Vzz_axis": "along c", "isotope": "63Cu", "quadrupole_coupling_size_MHz": 12.7, "highest_NQR_line_MHz": 6.68}, "Ga1": {"Vzz_1e21_V_per_m2": -12.0, "asymmetry": 0.13, "isotope": "69Ga", "quadrupole_coupling_size_MHz": 49.5, "highest_NQR_line_MHz": 24.8}, "Ga2": {"Vzz_1e21_V_per_m2": 8.73, "asymmetry": 0.73, "isotope": "69Ga", "quadrupole_coupling_size_MHz": 36.1, "highest_NQR_line_MHz": 19.6}, "Ga3": {"Vzz_1e21_V_per_m2": 6.54, "asymmetry": 0.08, "isotope": "69Ga", "quadrupole_coupling_size_MHz": 27.1, "highest_NQR_line_MHz": 13.5}, "Ga4": {"Vzz_1e21_V_per_m2": -12.4, "asymmetry": 0.57, "isotope": "69Ga", "quadrupole_coupling_size_MHz": 51.1, "highest_NQR_line_MHz": 26.9}, "Ga5": {"Vzz_1e21_V_per_m2": -13.0, "asymmetry": 0.14, "isotope": "69Ga", "quadrupole_coupling_size_MHz": 53.9, "highest_NQR_line_MHz": 27.1}, "Ga6": {"Vzz_1e21_V_per_m2": -12.4, "asymmetry": 0.41, "isotope": "69Ga", "quadrupole_coupling_size_MHz": 51.2, "highest_NQR_line_MHz": 26.3}}}, "ground_state": {"method": "r²SCAN", "program": "dft", "energy_above_hull_meV_per_atom": 0, "magnetic_order": "none"}, "notes_on_the_results": {"notes": ["At Cu1, a coarser mesh of k-points changes the gradient by 13%.", "By Löwdin's projections, Cu2's d orbitals hold 9.72 electrons, and dxy + dx²−y² − (dxz + dyz)/2 − dz² is +0.02, with z along the axis of Vzz; Cu4's d orbitals hold 9.70 electrons, and dxy + dx²−y² − (dxz + dyz)/2 − dz² is +0.02, with z along the axis of Vzz; Cu5's d orbitals hold 9.71 electrons, and dxy + dx²−y² − (dxz + dyz)/2 − dz² is +0.03, with z along the axis of Vzz. These counts move charge from anions to cations, so they compare only between sites with like neighbours, and to about 0.03 electron. A positive imbalance makes Vzz more positive, but uneven p orbitals, which aren't counted, often outweigh it.", "At Ta1, Ta2, Ta3, Ga1, Ga2, Ga3, Ga4, Ga5 and Ga6, a coarser mesh of k-points may change the gradient by up to a quarter, or by 0.04 × 10²¹ V/m² where it is small."]}, "run_times": {"this_property": ["r²SCAN single point with electric field gradients, 2 runs (51 atoms): 78 s (64 k-points) and 93 s (144 k-points) on 16 vCPUs.", "r²SCAN single point (51 atoms, 128 k-points): 2.8 min on 16 vCPUs (AMD EPYC).", "Together these used 90 vCPU-minutes."]}}